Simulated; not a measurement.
{"formula": "AlN", "crystal": "AlN", "space_group": "P6_3mc", "property": "how much a point defect lowers the lattice thermal conductivity", "of": {"defect": "Co on Al's site", "site": "2b (0.3333, 0.6667, 0.0017)", "charge": 1, "unpaired_electrons": 5, "guest's_distance_from_that_site_in_r²SCAN_Å": 0.0, "masses_amu": {"Co": 58.9, "Al": 27.0}, "1e20_per_cm3_as_percent_of_the_atoms": 0.1}, "series": ["Defects on Al's site in AlN, at a charge of +1, as scatterers of heat", "Co on Al's site in AlN, at each charge, as a scatterer of heat", "Co on Al's site in different crystals, at a charge of +1, as a scatterer of heat"], "method": {"programs": "VASP 6.6.1 for the forces, phono3py 4.13 for three-phonon scattering and the Boltzmann equation, FourPhonon 1.3 for four-phonon scattering, and our own scripts for the sum over the three lowest branches, isotope scattering (by Tamura's formula), relaxations, force constants and T-matrix", "steps": ["The defect's spin and starting structure were taken from a separate search of ours in VASP, among several structures. By that search's energies in r²SCAN, set against HSE06's band edges, this is its stable charge for Fermi levels from 0.52 to 1.18 eV above the valence-band top, in a gap of 5.6 eV.", "It was relaxed in r²SCAN in supercells of 72 and 192 sites, and from r²SCAN's structure in HSE06 and in PBEsol in 72, each at that method's own lattice constants, in a uniform background charge, with its spin held. Since one k-point can distort a defect in the small supercell, r²SCAN relaxed it there with 3 symmetric ones, and the force that one alone then leaves was taken out of the other two methods' relaxations. Its distances and stretching constants are given for the large supercell in r²SCAN, and for the small one in the other two. ", "In each of those, force constants were calculated for the guest and its first neighbours, and for any far-moved or spin-bearing atoms and their neighbours, by moves of ±0.02 Å, with symmetry used for equivalent atoms. In r²SCAN's small supercell that was done for the nearest 18 atoms, out to about the second neighbours, and every method takes the outer ones' part from there. HSE06 and PBEsol take the change from the small supercell to the large one from r²SCAN. Further out, to about 9 Å, the change in the force constants comes from the defect's strain and the pure crystal's third-order constants.", "Each phonon's rate of scattering is the T-matrix's, which holds to all orders for one defect in an endless crystal (after Mingo and others, 2010). It's averaged over the defect's orientations, multiplied by the concentration, and added to the phonon's other rates. A rate that is given for a frequency is a weighted mean over the phonons within about 12% of it, each scaled to it as the fourth power (or within about 20% and as the square, for the pure crystal's). So near a sharp resonance it can be far from the rate at that very frequency. Mass and bonds interfere, so their separate parts don't add up to the whole. A resonance here is a frequency at which one scattering channel's phase shift rises through an odd multiple of π/2, where that channel scatters as strongly as it can. It may be sharp or very broad, and is counted only if the shift goes on by at least 0.1π before it falls back. The shifts are found with the crystal's spectrum smoothed over about 0.2% of its highest frequency, so a resonance that needs a sharper feature of that spectrum, such as a flat band's edge, isn't counted. In 200 tests on coarser grids of frequencies and wavevectors, 96% gave the same result within 3%. In the others the lowest resonance moved by up to 60%, or was found on only one grid.", "The pure crystal was relaxed in each method, at 0 K and with no thermal expansion. HSE06's was relaxed in r²SCAN with the hybrid's change in the forces and stress added, as found in a supercell of 72 atoms.", "Its harmonic force constants come from moving each atom by ±0.02 Å, in r²SCAN in a supercell of 192 atoms. HSE06's and PBEsol's are those, plus the method's own difference from r²SCAN in 72 atoms. Each supercell has one k-point, away from Γ, and a cutoff of 420 eV. The dipoles' long-range part has VASP's Born charges in PBEsol, and the electronic permittivity in r²SCAN from our DFT code. It's multiplied by 1.01 in HSE06 and 0.92 in PBEsol, as fitted to their distant force constants.", "Its third- and fourth-order constants were fitted to the forces in small, randomly shaken supercells, in r²SCAN and in PBEsol. HSE06 has no fit of its own. It takes r²SCAN's, with the third order multiplied by 0.99, the ratio of the two methods' cubic forces in one shaken supercell.", "The conductivity is the lattice's alone, with three-phonon, four-phonon and natural isotope scattering, and is a mean over directions unless one is named. Relaxation times were summed over a mesh of 10,625 wavevectors, except in the three lowest branches, which our own script summed over 6,000 distinct ones that crowd towards Γ. There the three- and four-phonon rates are interpolated, with the three-phonon ones near Γ calculated on meshes two and four times as fine. For longer waves than were calculated, both are taken to fall as the square of the frequency. What the full solution of the Boltzmann equation adds to the relaxation times' result was taken from a mesh of 2,025 wavevectors, and the tunnelling between branches was added."], "known_error": "This method missed our pass mark against measurements at 300 K. For 11 impurities that give few free carriers, r²SCAN's added thermal resistivity is typically off by a factor of 1.6, either way, where the mark was 1.5. The worst three are off by 2.5 to 3, and the conductivity itself typically by 22%. Of 21 pairs of their samples that differ clearly, 15 are in the right order. A twelfth impurity gave no result. It's much worse for dopants that give free carriers. For five in Si, 3C-SiC and GaN, the measured added resistivity is typically four times r²SCAN's, and can be far more, probably because the carriers' own scattering is left out. So these values aren't those of a crystal with that many free carriers. The change in the force constants is cut off beyond the nearest atoms, in every method alike. Against r²SCAN's own forces for a frozen sound wave, on ten dopants, that put the bonds' part of the scattering off by about 10% in the middle of the acoustic band, and by a typical factor of 1.5 (2.7 at worst) at the lowest frequencies tested, either way. Against published calculations of 12 defects, r²SCAN's added resistivity is within 40% for nine. For three shallow dopants it's about two to four times smaller than theirs, which we haven't explained."}, "results": {"r²SCAN": {"mean_conductivity_at_300_K_without_free_carriers_W_per_m_K": {"pure": 339, "1e17 per cm³": 339, "1e18 per cm³": 334, "1e19 per cm³": 300, "1e20 per cm³": 183, "1e21 per cm³": 70.3}, "defects_per_cm3_that_lower_it_by": {"a tenth": 8.4e+18, "half": 1.3e+20}, "with_1e20_defects_per_cm3": {"fall_at_300_K_percent": 46, "added_thermal_resistivity_at_300_K_m_K_per_kW": 2.5, "conductivity_at_300_K_with_part_of_the_scattering_W_per_m_K": {"the change of mass alone": 214, "the change of the bonds alone": 277}, "other_conductivities_W_per_m_K": {"across c, at 300 K": {"pure": 347, "with_defects": 185}, "along c, at 300 K": {"pure": 324, "with_defects": 180}, "at 200 K": {"pure": 724, "with_defects": 287}, "at 400 K": {"pure": 219, "with_defects": 137}, "at 600 K": {"pure": 129, "with_defects": 93.5}, "with boundaries that limit free paths to 20 nm, at 300 K": {"pure": 36.8, "with_defects": 29.1}, "with boundaries that limit free paths to 100 nm, at 300 K": {"pure": 103, "with_defects": 61.9}, "with boundaries that limit free paths to 1000 nm, at 300 K": {"pure": 227, "with_defects": 112}}, "below_which_half_of_the_heat_is_carried_by_relaxation_times_at_300_K": {"frequency_THz": {"pure": 5.4}, "free_path_nm": {"pure": 280}}, "mean_scattering_rates_of_phonons_at_300_K_per_ns": {"2 THz": {"by_the_defects": 0.29, "by_their_mass_alone": 0.18, "by_their_bonds_alone": 0.095, "in_the_pure_crystal": 3.2}, "3 THz": {"by_the_defects": 1.8, "by_their_mass_alone": 1.1, "by_their_bonds_alone": 0.44, "in_the_pure_crystal": 7.0}, "4 THz": {"by_the_defects": 7.9, "by_their_mass_alone": 4.8, "by_their_bonds_alone": 1.3, "in_the_pure_crystal": 13}, "6 THz": {"by_the_defects": 120, "by_their_mass_alone": 72, "by_their_bonds_alone": 5.6, "in_the_pure_crystal": 32}, "8 THz": {"by_the_defects": 81, "by_their_mass_alone": 55, "by_their_bonds_alone": 26, "in_the_pure_crystal": 63}, "12 THz": {"by_the_defects": 95, "by_their_mass_alone": 45, "by_their_bonds_alone": 43, "in_the_pure_crystal": 150}}}, "lowest_resonance": {"frequency_THz": 6.5}, "the_guest's_neighbours": [{"to": "3 N", "distance_Å": 1.9, "stretching_constant_eV_per_Å2": 8.6}, {"to": "1 N", "distance_Å": 1.9, "stretching_constant_eV_per_Å2": 7.3}], "Al's_neighbours_in_the_pure_crystal": [{"to": "3 N", "distance_Å": 1.89, "stretching_constant_eV_per_Å2": 9.0}, {"to": "1 N", "distance_Å": 1.9, "stretching_constant_eV_per_Å2": 8.2}], "principal_stiffnesses_against_moving_that_atom_alone_eV_per_Å2": {"Co": [18.2, 20.9, 20.9], "Al in the pure crystal": [20.8, 23.0, 23.0]}}, "HSE06": {"mean_conductivity_at_300_K_without_free_carriers_W_per_m_K": {"pure": 334, "1e17 per cm³": 334, "1e18 per cm³": 330, "1e19 per cm³": 298, "1e20 per cm³": 185, "1e21 per cm³": 71.8}, "defects_per_cm3_that_lower_it_by": {"a tenth": 9.2e+18, "half": 1.4e+20}, "with_1e20_defects_per_cm3": {"fall_at_300_K_percent": 45, "added_thermal_resistivity_at_300_K_m_K_per_kW": 2.4, "conductivity_at_300_K_with_part_of_the_scattering_W_per_m_K": {"the change of mass alone": 212, "the change of the bonds alone": 279}, "other_conductivities_W_per_m_K": {"across c, at 300 K": {"pure": 342, "with_defects": 187}, "along c, at 300 K": {"pure": 320, "with_defects": 183}, "at 200 K": {"pure": 712, "with_defects": 291}, "at 400 K": {"pure": 216, "with_defects": 139}, "at 600 K": {"pure": 127, "with_defects": 94.0}, "with boundaries that limit free paths to 20 nm, at 300 K": {"pure": 36.8, "with_defects": 29.3}, "with boundaries that limit free paths to 100 nm, at 300 K": {"pure": 102, "with_defects": 62.6}, "with boundaries that limit free paths to 1000 nm, at 300 K": {"pure": 224, "with_defects": 114}}, "below_which_half_of_the_heat_is_carried_by_relaxation_times_at_300_K": {"frequency_THz": {"pure": 5.3}, "free_path_nm": {"pure": 280}}, "mean_scattering_rates_of_phonons_at_300_K_per_ns": {"2 THz": {"by_the_defects": 0.28, "by_their_mass_alone": 0.18, "by_their_bonds_alone": 0.082, "in_the_pure_crystal": 3.3}, "3 THz": {"by_the_defects": 1.7, "by_their_mass_alone": 1.1, "by_their_bonds_alone": 0.38, "in_the_pure_crystal": 7.1}, "4 THz": {"by_the_defects": 7.1, "by_their_mass_alone": 4.9, "by_their_bonds_alone": 1.1, "in_the_pure_crystal": 14}, "6 THz": {"by_the_defects": 100, "by_their_mass_alone": 74, "by_their_bonds_alone": 4.8, "in_the_pure_crystal": 32}, "8 THz": {"by_the_defects": 78, "by_their_mass_alone": 54, "by_their_bonds_alone": 23, "in_the_pure_crystal": 65}, "12 THz": {"by_the_defects": 97, "by_their_mass_alone": 45, "by_their_bonds_alone": 39, "in_the_pure_crystal": 150}}}, "lowest_resonance": "none up to 13 THz, below which over 90% of the pure crystal's heat is carried", "the_guest's_neighbours": [{"to": "3 N", "distance_Å": 1.89, "stretching_constant_eV_per_Å2": 7.9}, {"to": "1 N", "distance_Å": 1.9, "stretching_constant_eV_per_Å2": 6.9}], "Al's_neighbours_in_the_pure_crystal": [{"to": "3 N", "distance_Å": 1.89, "stretching_constant_eV_per_Å2": 8.8}, {"to": "1 N", "distance_Å": 1.9, "stretching_constant_eV_per_Å2": 7.9}], "principal_stiffnesses_against_moving_that_atom_alone_eV_per_Å2": {"Co": [18.0, 20.4, 20.4], "Al in the pure crystal": [20.6, 22.8, 22.8]}}, "PBEsol": {"mean_conductivity_at_300_K_without_free_carriers_W_per_m_K": {"pure": 308, "1e17 per cm³": 308, "1e18 per cm³": 304, "1e19 per cm³": 272, "1e20 per cm³": 164, "1e21 per cm³": 61.5}, "defects_per_cm3_that_lower_it_by": {"a tenth": 8.2e+18, "half": 1.2e+20}, "with_1e20_defects_per_cm3": {"fall_at_300_K_percent": 47, "added_thermal_resistivity_at_300_K_m_K_per_kW": 2.9, "conductivity_at_300_K_with_part_of_the_scattering_W_per_m_K": {"the change of mass alone": 196, "the change of the bonds alone": 241}, "other_conductivities_W_per_m_K": {"across c, at 300 K": {"pure": 314, "with_defects": 164}, "along c, at 300 K": {"pure": 297, "with_defects": 163}, "at 200 K": {"pure": 644, "with_defects": 249}, "at 400 K": {"pure": 201, "with_defects": 124}, "at 600 K": {"pure": 118, "with_defects": 85.4}, "with boundaries that limit free paths to 20 nm, at 300 K": {"pure": 35.5, "with_defects": 27.9}, "with boundaries that limit free paths to 100 nm, at 300 K": {"pure": 97.6, "with_defects": 58.4}, "with boundaries that limit free paths to 1000 nm, at 300 K": {"pure": 211, "with_defects": 104}}, "below_which_half_of_the_heat_is_carried_by_relaxation_times_at_300_K": {"frequency_THz": {"pure": 5.2}, "free_path_nm": {"pure": 260}}, "mean_scattering_rates_of_phonons_at_300_K_per_ns": {"2 THz": {"by_the_defects": 0.38, "by_their_mass_alone": 0.21, "by_their_bonds_alone": 0.14, "in_the_pure_crystal": 3.7}, "3 THz": {"by_the_defects": 2.3, "by_their_mass_alone": 1.3, "by_their_bonds_alone": 0.65, "in_the_pure_crystal": 7.8}, "4 THz": {"by_the_defects": 11, "by_their_mass_alone": 6.1, "by_their_bonds_alone": 1.9, "in_the_pure_crystal": 15}, "6 THz": {"by_the_defects": 140, "by_their_mass_alone": 88, "by_their_bonds_alone": 11, "in_the_pure_crystal": 36}, "8 THz": {"by_the_defects": 88, "by_their_mass_alone": 50, "by_their_bonds_alone": 36, "in_the_pure_crystal": 70}, "12 THz": {"by_the_defects": 100, "by_their_mass_alone": 40, "by_their_bonds_alone": 55, "in_the_pure_crystal": 180}}}, "lowest_resonance": {"frequency_THz": 6.1}, "the_guest's_neighbours": [{"to": "3 N", "distance_Å": 1.89, "stretching_constant_eV_per_Å2": 8.6}, {"to": "1 N", "distance_Å": 1.9, "stretching_constant_eV_per_Å2": 7.7}], "Al's_neighbours_in_the_pure_crystal": [{"to": "3 N", "distance_Å": 1.89, "stretching_constant_eV_per_Å2": 8.8}, {"to": "1 N", "distance_Å": 1.9, "stretching_constant_eV_per_Å2": 7.9}], "principal_stiffnesses_against_moving_that_atom_alone_eV_per_Å2": {"Co": [17.6, 19.8, 19.8], "Al in the pure crystal": [19.6, 21.8, 21.8]}}}, "agreement": "At 300 K, 1e20 of these defects per cm³ lower the mean conductivity by 46% in r²SCAN, 45% in HSE06 and 47% in PBEsol. So the methods agree closely on the added resistivity, whose largest value is 1.19 times the smallest. Beside that of the Al that it replaces, the guest's mean stiffness is 10% lower in r²SCAN, 11% lower in HSE06 and 10% lower in PBEsol. In every method the change of mass alone scatters more than that of the bonds. The lowest resonance is at 6.5 THz in r²SCAN and 6.1 THz in PBEsol, but HSE06 has none in the range that was searched.", "structure": {"host": {"cell_in_Å": {"r²SCAN": {"a": 3.105, "c": 4.976}, "HSE06": {"a": 3.104, "c": 4.975}, "PBEsol": {"a": 3.113, "c": 4.982}}, "sites_in_r²SCAN": [["Al", "2b", 0.3333, 0.6667, 0.0017], ["N", "2b", 0.3333, 0.6667, 0.3833]], "starting_structure": "a measured one from the Crystallography Open Database"}, "the_guest's_place_in_r²SCAN_as_fractions_of_the_cell": [0.333, 0.667, 0.001], "nearby_atoms_in_r²SCAN_in_Å_from_the_guest_with_x_along_a_and_y_in_the_plane_of_a_and_b": [["Co", 0.0, 0.0, 0.0], ["N", 0.0, 0.0, 1.9], ["N", 1.56, -0.9, -0.59], ["N", 0.0, 1.8, -0.59], ["N", -1.56, -0.9, -0.59], ["N", 0.0, 0.0, -3.08], ["Al", 1.55, -0.9, -2.52], ["Al", 0.0, 1.79, -2.52], ["Al", -1.55, -0.9, -2.52], ["Al", 1.58, -0.91, 2.5], ["Al", 0.0, 1.82, 2.5], ["Al", -1.58, -0.91, 2.5], ["Al", -1.58, 2.7, 0.01], ["Al", 1.55, -2.72, 0.01], ["Al", 3.13, 0.02, 0.01], ["Al", 1.58, 2.7, 0.01], ["Al", -3.13, 0.02, 0.01], ["Al", -1.55, -2.72, 0.01]]}, "notes": {"on all the methods": ["These values are for this defect alone, spread at random, with no clusters or precipitates. The higher concentrations may be far more than the crystal can dissolve.", "A charged defect comes with free carriers or with other defects that balance its charge, and their own scattering is left out, as is any heat that carriers conduct. For a shallow dopant, the free carriers can scatter more than the dopant does.", "The charge's pull on the ions is included only within the supercell. In 16 tests in r²SCAN, carrying it on to 11 Å by Coulomb's law typically raised the added resistivity by about 10% (from −4 to +21%), so it's probably a little low here, unless other charges screen that pull. The rates at the lowest frequencies typically rose by half, and at most nearly threefold, while some others fell. In 56 more tests it moved the lowest resonance by over 10% in about a tenth, and at most by a factor of two.", "Scattering by the defect's spin, or by its hopping between equivalent distortions, is left out.", "Spin–orbit coupling is left out.", "In r²SCAN, the added resistivity at 1e20 per cm³ changes by 1.7% without the finest mesh of wavevectors, by relaxation times, and by 4.8% if the second neighbours' own force constants come from the strain alone.", "The pure crystal's own force constants and scattering rates were calculated once beforehand, in 203 core-hours, which the runs below leave out.", "VASP prints its BRMIX warning once in a charged cell's first, rough run, since that starts from neutral atoms' density. That one is harmless."]}, "run_times": ["r²SCAN relaxation in VASP, 2 runs (72 to 192 atoms): 844 to 2,063 s each on 32 vCPUs (AMD EPYC, Intel Xeon).", "r²SCAN relaxation in VASP (72 atoms): 120 s on 16 vCPUs (AMD EPYC).", "r²SCAN force constants in VASP, 2 runs (72 atoms): 997 to 2,030 s each on 16 vCPUs (AMD EPYC).", "the change in the force constants, and the supercell's stability, 4 runs: 2 to 3 s each on 4 vCPUs (AMD EPYC, Intel Xeon).", "r²SCAN force constants in VASP, 3 runs (192 atoms): 2,270 to 3,839 s each on 32 vCPUs (AMD EPYC, Intel Xeon).", "the T-matrix, and the Boltzmann equation in phono3py, 3 runs: 287 to 314 s each on 16 vCPUs (AMD EPYC, Intel Xeon).", "the scattering's phase shifts, for any resonances, 3 runs: 68 to 88 s each on 16 vCPUs (AMD EPYC).", "HSE06 relaxation in VASP (72 atoms): 819 s on 16 vCPUs (AMD EPYC).", "HSE06 single point, with the orbitals' phases, in VASP (72 atoms): 427 s on 16 vCPUs (Intel Xeon).", "HSE06 force constants in VASP, 2 runs (72 atoms): 1,280 to 3,104 s each on 16 vCPUs (AMD EPYC).", "PBEsol relaxation in VASP (72 atoms): 197 s on 16 vCPUs (AMD EPYC).", "PBEsol force constants in VASP (72 atoms): 809 s on 16 vCPUs (AMD EPYC)."]}